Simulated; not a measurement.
{"formula": "InSiTe3", "space_group": "P-31m", "property": "phonon-limited carrier mobility", "of": {"carriers": "electrons"}, "method": {"name": "Iterated Boltzmann equation with all phonons and electron–phonon matrix elements in PBEsol at the structure given, dipoles and quadrupoles included, on bands that our own script fitted to HSE06's, with spin–orbit coupling in the bands but not in the permittivities", "program": "ABINIT 10.8.3, and our DFT code for HSE06's bands", "known_error": "It leaves out defects, dopants and two-phonon scattering, and in our tests on ten mobilities it gave 0.7 to 3.2 times the measured value, and typically 1.7 times. None of those ten was across layers, where GaSe's electrons got 5 to 6.5 times their measured mobility."}, "notes": ["The conductivity mass is the harmonic mean over three axes.", "Values without an axis are means over directions.", "The phonon that bends the layers is hard to interpolate, and our own script may have corrected it, which moved that phonon by 15 to 27% in two tests.", "The acoustic phonons' share is that of the resistivity's mean over directions, on the coarser mesh of wavevectors.", "The remaining notes are on the crystal's structure and ground state.", "Without spin–orbit coupling, a narrow gap in r²SCAN+rVV10 of a compound of Sb, Te, Hg or Tl can be too wide as well as too narrow.", "With spin–orbit coupling a gap in r²SCAN+rVV10 is usually too narrow, so it needn't be nearer the real one than the gap without."], "caution": "Some of these results are doubtful; see the notes after them.", "structure": {"cell": {"a": 7.077, "c": 7.213}, "sites": [["In", "2c", "1/3", "2/3", 0], ["Si", "2e", 0, 0, 0.1602], ["Te", "6k", 0.3388, 0, 0.2626]], "relaxed_in": "r²SCAN+rVV10", "starting_structure": "a calculated one from the Materials Project"}, "values": {"drift_mobility_300K_cm2_per_V_s": 120, "drift_mobility_by_axis_300K_cm2_per_V_s": {"a": 110, "c": 130}, "weighted_mobility_300K_cm2_per_V_s": 120, "diffusion_coefficient_300K_cm2_per_s": 3.1, "momentum_relaxation_time_300K_fs": 25, "acoustic_branches_share_of_resistance_to_nearest_5_percent": 10, "conductivity_mass_300K_in_electron_masses": 0.38, "conductivity_mass_by_axis_300K_in_electron_masses": {"a": 0.41, "c": 0.32}, "density_of_states_mass_of_all_valleys_300K_in_electron_masses": 1.0, "effective_density_of_states_300K_1e19_per_cm3": 2.6, "modelled_seebeck_coefficient_at_1e18_per_cm3_300K_microvolt_per_K": -470, "modelled_highest_power_factor_300K_microwatt_per_cm_K2": 18, "electronic_permittivity": 11.8, "static_permittivity": 19.0, "highest_phonon_energy_meV": 60}, "ground_state": {"method": "r²SCAN+rVV10", "program": "our DFT code", "energy_above_hull_meV_per_atom": 0, "magnetic_order": "none"}, "notes_on_the_results": {"notes": ["The electrons lie in six valleys near k = (0.63, −0.26, 0.33) in the cell's reciprocal vectors. The band's next minimum is 0.13 eV further from the gap, in one valley at Γ. The valleys' places and number are PBEsol's.", "The permittivities are PBEsol's, with its gap widened by 0.58 eV, as much as HSE06 widens it between PBEsol's edges. 1/ε∞ − 1/ε₀, together with the polar phonons' energy, sets how strongly those of long wavelength scatter. At shorter wavelengths the scattering keeps more of PBEsol's own screening.", "The Seebeck coefficient and the power factor are from a model with these carriers alone, in which the conductivity is a power of the energy, fitted to the Boltzmann equation's solution. The power factor is the highest within the doping that the model covers, at about 4 × 10¹⁹ per cm³. The model leaves out scattering by dopants, screening by their carriers, and phonon drag. In our tests on 19 samples of seven crystals, within the doping that it covers, it gave 0.3 to 1.4 times the measured Seebeck coefficients, and typically 0.8 times. It gave 1.2 to 6 times four measured power factors.", "With PBEsol's own bands (conductivity mass 0.36 mₑ) and electronic permittivity (14.1), the mobility would be about 1.3 times as high. With a third as many wavevectors for the carriers, the mobility is 12% higher, so a finer mesh would probably lower it further. That is for the mean. The coarser mesh gives 130 in the basal plane and 140 along c."]}, "run_times": {"this_property": ["ABINIT, PBEsol search for band valleys with its ground state (10 atoms, bands with spin–orbit coupling): 33 min on 32 vCPUs (AMD EPYC).", "ABINIT, PBEsol DFPT electron–phonon coupling with its ground state and iterative Boltzmann mobilities (10 atoms, 3×3×3 q-mesh, k-meshes up to 32×32×32 near the band edge, bands with spin–orbit coupling): 5.1 h on 60 vCPUs (AMD EPYC)."]}}